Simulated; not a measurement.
{"formula": "TlMoF6", "space_group": "C2/m", "property": "electric field gradients and quadrupole couplings", "method": {"name": "r²SCAN+U (U = 2.7 eV on Mo)", "program": "dft", "known_error": "In our tests on 74 crystals, none a known magnet or with a U, 83 quadrupole couplings lay typically 10% from the measured ones, but small ones can be far off, and in four salts with nearly degenerate d orbitals Fe's Mössbauer splittings were mostly 1.6 to 3 times too large."}, "notes": ["The gradients are for atoms at rest. Vzz is the tensor's principal value of largest size. A coupling is the size of eQVzz/h, for the isotope's tabulated quadrupole moment Q (Stone, IAEA, INDC(NDS)-0833, 2021). A site's number counts its element's sites in the structure's order.", "Spin–orbit coupling is left out, which can move the gradients at and beside Tl. In our tests it moved some heavy elements' by next to nothing, and Bi's in Bi₂Se₃ by over half.", "We haven't compared a gradient at Tl with measurement, so the known error doesn't cover it.", "The gradients are those of the magnetic state, whose order, uneven filling of the orbitals or slight distortion can give a site a gradient or an asymmetry that the structure's symmetry forbids. Where it makes a site's atoms differ, the largest is given. An NQR line leaves out the hyperfine field of that order, which would split it.", "The remaining notes are on the crystal's structure and ground state.", "The gap in r²SCAN+U may be too narrow, but a U on Mo or W can also open a gap in a crystal that is really a metal.", "r²SCAN+U can choose the wrong magnetic order, or give one to a crystal that really has none.", "A U can give moments to a compound with one d electron that really has none, as it does the metal SrVO₃, and VO₂, whose ions really pair.", "With a U, an order of the d orbitals can distort a crystal far more than it really does."], "caution": "Some of these results are doubtful; see the notes after them.", "values": {"sites": {"Tl": {"Vzz_1e21_V_per_m2": 3.8, "asymmetry": 0.8}, "Mo": {"Vzz_1e21_V_per_m2": 17.5, "asymmetry": 0.19, "Vzz_axis": "along b", "isotope": "95Mo", "quadrupole_coupling_size_MHz": 9.29, "highest_NQR_line_MHz": 2.77}, "F1": {"Vzz_1e21_V_per_m2": 7.69, "asymmetry": 0.61}, "F2": {"Vzz_1e21_V_per_m2": 6.33, "asymmetry": 0.62}}}, "structure": {"cell": {"a": 6.875, "b": 7.851, "c": 5.019, "beta": 101.13}, "sites": [["Tl", "2a", 0, 0, 0], ["Mo", "2d", 0, 0.5, 0.5], ["F", "4i", 0.2396, 0, 0.5816], ["F", "8j", 0.0847, 0.3279, 0.7568]], "relaxed_in": "r²SCAN+U (U = 2.7 eV on Mo)", "starting_structure": "a calculated one, made by putting other elements into a structure from the Materials Project or the Crystallography Open Database and relaxing it with the learned potential PET-OMat"}, "ground_state": {"method": "r²SCAN+U", "program": "dft", "energy_above_hull_meV_per_atom": 6, "magnetic_order": "ferromagnetic", "kind_of_order_is_decided_in_this_method": false}, "notes_on_the_results": {"notes": ["By Löwdin's projections, Mo's d orbitals hold 3.57 electrons, and dxy + dx²−y² − (dxz + dyz)/2 − dz² is +0.60, with z along the axis of Vzz. These counts move charge from anions to cations, so they compare only between sites with like neighbours, and to about 0.03 electron. A positive imbalance makes Vzz more positive, but uneven p orbitals, which aren't counted, often outweigh it.", "Where the asymmetry is near 1, Vzz's sign and axis say little.", "The remaining notes are on the crystal's structure and ground state.", "The crystal's relaxation began in space group R-3m with 8 atoms in the primitive cell, and didn't keep that symmetry.", "The crystal lies 6 meV per atom above another structure of this formula, one built by analogy with a form of KCrF₆, in space group P-1.", "The magnetic order is undecided, since the lowest states are too close to rank with confidence.", "The gap depends on the order: in r²SCAN+U and on the same k-points, another state, with opposed spins and no net moment, has a gap that is 0.14 eV wider.", "The electrons with a U may settle in several states, and this is the lowest that a search found in this cell."]}, "run_times": {"this_property": ["r²SCAN+U single point with electric field gradients (8 atoms, 288 k-points, spin-polarised): 29 s on 16 vCPUs (Intel Xeon).", "r²SCAN+U single point (8 atoms, 288 k-points, spin-polarised): 28 s on 16 vCPUs (Intel Xeon).", "Together these used 15 vCPU-minutes."]}}